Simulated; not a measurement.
{"formula": "Ag5Au2Sn", "space_group": "Pbam", "property": "Mössbauer parameters", "of": {"nucleus": "197Au"}, "method": {"name": "r²SCAN", "program": "dft", "known_error": "Those of linear gold(I) were 11 to 38% too small, and those of square-planar gold(III) up to 1.9 mm/s off, most of all where the measured one is near zero."}, "notes": ["Spin–orbit coupling is left out, which can move the gradients at and beside Au and Sn. In our tests it moved some heavy elements' by next to nothing, and Bi's in Bi₂Se₃ by over half."], "values": {"sites": {"Au": {"isomer_shift_mm_per_s": null, "quadrupole_splitting_mm_per_s": -0.42, "Vzz_1e21_V_per_m2": -3.86, "asymmetry": 0.33, "Vzz_axis": "at 37° to its shortest bond (to Ag)"}}}, "structure": {"cell": {"a": 5.873, "b": 11.807, "c": 4.162}, "sites": [["Ag", "2a", 0, 0, 0], ["Ag", "4g", 0.0207, 0.2491, 0], ["Ag", "4h", 0.2299, 0.8702, 0.5], ["Au", "4h", 0.2397, 0.6249, 0.5], ["Sn", "2c", 0, 0.5, 0]], "relaxed_in": "r²SCAN", "starting_structure": "a calculated one from the Alexandria database"}, "ground_state": {"method": "r²SCAN", "program": "dft", "energy_above_hull_meV_per_atom": 26, "magnetic_order": "none"}, "notes_on_the_results": {"notes": ["The parameters are for atoms at rest. Velocities are for the γ ray of 77.3 keV. The splitting has the sign of eQVzz, for the ground level's tabulated quadrupole moment Q of +547 mb (Stone, IAEA, INDC(NDS)-0833, 2021).", "At Au the isomer shift comes out as +1.55 mm/s.", "At Au, a coarser mesh of k-points changes the quadrupole splitting by 0.03 mm/s.", "By Löwdin's projections in the DFT code, Au's d orbitals hold 9.76 electrons, and dxy + dx²−y² − (dxz + dyz)/2 − dz² is −0.03, with z along the axis of Vzz. These counts move charge from anions to cations, so they compare only between sites with like neighbours, and to about 0.03 electron. A positive imbalance makes Vzz more positive, but uneven p orbitals, which aren't counted, often outweigh it.", "The isomer shift is against a source in Pt, from the density at the nucleus by a straight line that is fitted to the measured shifts of 12 sites. It misses those by nearly a fifth of their range, so the shift isn't given as a value."]}, "run_times": {"this_property": ["r²SCAN single point with electric field gradients (16 atoms, 640 k-points): 2.0 min on 4 vCPUs (Intel Xeon).", "r²SCAN single point with electric field gradients on a coarser k-mesh as a check (16 atoms, 288 k-points): 83 s on 4 vCPUs (Intel Xeon).", "r²SCAN single point (16 atoms, 288 k-points): 42 s on 16 vCPUs (Intel Xeon).", "Together these used 25 vCPU-minutes."]}}